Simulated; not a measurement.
{"formula": "C16H18NPS2", "space_group": "P-1", "property": "refractive index and optical absorption", "method": {"name": "r²SCAN+rVV10 by independent particles, moved to HSE06's gap, without excitons, local fields, phonons or spin–orbit coupling", "program": "dft", "known_error": "In our tests on three crystals of molecules or rare-gas atoms the refractive index was 6 to 9% too high, partly because their relaxed cells are denser than the measured ones."}, "notes": ["Local fields, which are strong in a molecule or a molecular ion, would lower the index most along its bonds, and can halve the birefringence.", "The onsets rest on HSE06's gap, which is too narrow in such crystals, and leave out excitons, which lower a real edge and so take back much of that error, or reverse it. In our two tests, that gap lay 0.3 and 0.4 eV above the measured edge of absorption.", "Coordinates of k are in the reciprocal axes of the conventional cell.", "The remaining notes are on the crystal's structure and ground state.", "In a crystal of molecules, the gap in r²SCAN+rVV10 was typically 35 to 45% narrower than by G₀W₀ in our tests."], "caution": "Some of these results are doubtful; see the notes after them.", "structure": {"cell": {"a": 8.564, "b": 9.007, "c": 11.511, "alpha": 87.79, "beta": 78.54, "gamma": 63.53}, "sites": [["C", "2i", 0.0038, 0.2758, 0.4177], ["C", "2i", 0.0205, 0.6737, 0.4535], ["C", "2i", 0.158, 0.1041, 0.3813], ["C", "2i", 0.1816, 0.5581, 0.1397], ["C", "2i", 0.1916, 0.7083, 0.134], ["C", "2i", 0.211, 0.7114, 0.7031], ["C", "2i", 0.2637, 0.2157, 0.8947], ["C", "2i", 0.2745, 0.2118, 0.7726], ["C", "2i", 0.2984, 0.0713, 0.9554], ["C", "2i", 0.3028, 0.4239, 0.1891], ["C", "2i", 0.3237, 0.7237, 0.1782], ["C", "2i", 0.325, 0.0631, 0.7103], ["C", "2i", 0.346, 0.9225, 0.8943], ["C", "2i", 0.3617, 0.9181, 0.7711], ["C", "2i", 0.4355, 0.4396, 0.2336], ["C", "2i", 0.4445, 0.5905, 0.2289], ["H", "2i", 0.0264, 0.3663, 0.3593], ["H", "2i", 0.0408, 0.7647, 0.3948], ["H", "2i", 0.0991, 0.3323, 0.5599], ["H", "2i", 0.0783, 0.5452, 0.1065], ["H", "2i", 0.0966, 0.8125, 0.0949], ["H", "2i", 0.1346, 0.5526, 0.4286], ["H", "2i", 0.1381, 0.0111, 0.4378], ["H", "2i", 0.1694, 0.0695, 0.2892], ["H", "2i", 0.2532, 0.7207, 0.5274], ["H", "2i", 0.2284, 0.3316, 0.9422], ["H", "2i", 0.2823, 0.1035, 0.3915], ["H", "2i", 0.2428, 0.3253, 0.7259], ["H", "2i", 0.2882, 0.0751, 0.0507], ["H", "2i", 0.2927, 0.3078, 0.1935], ["H", "2i", 0.3341, 0.8395, 0.1737], ["H", "2i", 0.339, 0.0584, 0.6146], ["H", "2i", 0.3723, 0.8103, 0.9416], ["H", "2i", 0.4546, 0.3957, 0.7356], ["P", "2i", 0.4246, 0.7271, 0.6877], ["N", "2i", 0.1626, 0.7202, 0.6003], ["S", "2i", 0.1018, 0.6982, 0.836], ["S", "2i", 0.4698, 0.2748, 0.4806]], "relaxed_in": "r²SCAN+rVV10", "starting_structure": "a measured one from the Crystallography Open Database"}, "values": {"refractive_index_at_long_wavelengths": 1.82, "electronic_permittivity": 3.32, "refractive_index_at_589_nm": 1.88, "refractive_index_at_589_nm_by_polarisation": {"nearly perpendicular to the bc plane": 1.77, "at 20° from b": 1.87, "at 23° from c": 1.98}, "birefringence_at_long_wavelengths": 0.186, "birefringence_at_589_nm": 0.218, "abbe_number": 21, "onset_of_direct_absorption_at_1_per_μm_eV": 3.61, "onset_above_band_gap_eV": 0.11, "onset_of_direct_absorption_at_10_per_μm_eV": 4.18, "direct_absorption_at_589_nm_per_μm": 0, "efficiency_of_an_ideal_solar_cell_0.5_μm_thick_by_direct_absorption_percent": 0.6}, "ground_state": {"method": "r²SCAN+rVV10", "program": "dft", "energy_above_hull_meV_per_atom": 148, "magnetic_order": "none"}, "notes_on_the_results": {"notes": ["Every transition is moved up by 0.84 eV, which makes the least direct gap 3.52 eV, as in HSE06. That is also its band gap, to within 0.02 eV.", "The transition across r²SCAN+rVV10's least direct gap, at a point near k = (0.48, 0.25, 0.08), is forbidden or nearly so: its Kane energy 2|p|²/m is under 0.01 eV. The first transition at that point whose mean Kane energy is 1 eV or more lies 1.75 eV higher.", "Some polarisation reaches 1 per μm at 3.56 eV, but from 3.82 to 4.06 eV none does, and only at 4.13 eV do they all. The first polarisation lies at 45° from b and the last at 25° from b, 70° apart. In between, the strongest absorption falls back to 0.00 per μm, at 3.94 eV.", "Up to 11 eV, the mean ε₂, smoothed by 0.1 eV, has peaks of 1.7 at 4.5 eV, 2.9 at 5.3 eV, 4.7 at 6.1 eV and 2.3 at 7.7 eV.", "A weaker band lies below the main absorption, and the onset at 1 per μm may be either's."]}, "run_times": {"this_property": ["HSE06 single point with band energies (76 atoms, 12 k-points, bands at 7 k-points): 34 s on 32 vCPUs (AMD EPYC).", "r²SCAN+rVV10 single point with independent-particle optics (76 atoms, 24 k-points, 12-point k-mesh for the optics, 290 bands, k·p interpolation between the k-points): 51 s on 16 vCPUs (AMD EPYC).", "r²SCAN+rVV10 single point with independent-particle optics (76 atoms, 24 k-points, 1 k-point for the optics, 107 empty bands): 42 s on 16 vCPUs (AMD EPYC).", "Together these used 43 vCPU-minutes."]}}